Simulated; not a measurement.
{"formula": "PtS", "space_group": "P4_2/mmc", "property": "the band gap as a Kohn–Sham gap plus an explicit derivative discontinuity", "method": {"name": "the GLLB-SC potential, starting from the crystal as relaxed in r²SCAN", "program": "GPAW 26.7.0", "run_in": "GLLB-SC", "in_general": "Kuisma and colleagues' potential (2010) models exact exchange, and jumps when an electron is added. It runs self-consistently on the ground state's structure, in any antiferromagnetic order, without spin–orbit coupling. Against measured gaps (Tran and Blaha's list, 2017), at measured cells, ours err by 0.35 eV without bias for 29 common s–p semiconductors. They average 0.8 eV too high for 19 wide-gap insulators, and 0.9 too low for four copper(I) compounds. GPAW gives the levels and the discontinuity, and our own scripts find the band edges. Any check in JDFTx uses pseudopotentials from an atomic solver of our own, since it can't read GPAW's files."}, "values": {"band_gap_in_GLLB-SC_in_eV": 1.15, "excess_of_the_least_direct_gap_over_the_band_gap_in_GLLB-SC_in_eV": 0.05}, "structure": {"cell": {"a": 3.495, "c": 6.112}, "sites": [["Pt", "2c", 0, 0.5, 0], ["S", "2e", 0, 0, 0.25]], "relaxed_in": "r²SCAN", "starting_structure": "a measured one from the Crystallography Open Database"}, "notes_on_the_results": {"notes": ["Band gap in GLLB-SC, by GPAW, on the structure that r²SCAN gave: 1.15 eV, indirect, from X to M. The least direct gap is 1.20 eV, at M.", "The Kohn–Sham levels lie 0.87 eV apart, and the derivative discontinuity raises the empty ones by 0.28 eV.", "Band gap in r²SCAN itself, by our DFT code in the ground state: 0.79 eV, direct, at M."]}, "run_times": {"this_calculation": ["GPAW, GLLB-SC ground state and band-edge search (4 atoms, 294 k-points): 35 s on 16 vCPUs (AMD EPYC)."]}}